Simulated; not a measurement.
{"formula": "Fr5USe5", "space_group": "C2/m", "property": "relaxed structure and formation energy", "method": {"name": "r²SCAN+rVV10", "program": "dft", "known_error": "On compounds of Pa to Cm in our tests, with or without rVV10, it missed over 50 measured formation enthalpies by 0.07 to 0.08 eV per atom and 147 volumes by 2.2% on average."}, "notes": ["DFT took every step of the relaxation. No distortion of lower symmetry was looked for, except any that an order of spins or orbitals brings, so the crystal may be unstable against one.", "The values with spin–orbit coupling rest on a further run, with no atom moved and the spins started along c. All the others leave it out. With Pa to Cm we haven't tested the coupling's effect on the formation energy against measurement, and it can differ much between functionals and between programs.", "The hull is built from a list of measured and predicted phases of these elements, in the same method. Most of those were relaxed by a learned potential and then loosely by DFT, which in a few left the potential's cell as it was.", "A label such as Fr1 counts that element's sites, in the structure's order.", "Our list of phases has no other structure of this formula, so none was compared.", "Nearly all the compounds of Fr from which the hull is built are copies of like elements' compounds, so a missing competing phase is likelier than usual.", "A partly filled 5f shell has several states in r²SCAN, and a calculation can end in one that is up to 0.1 eV per atom above the lowest, with another gap and another ranking of the magnetic orders.", "The moments on uranium are the spins alone, without the orbital moment, which opposes the spin and is usually as large or larger. The real moments on uranium, and their order, may be quite different, or they may vanish.", "Francium and uranium have no stable isotopes, so this crystal is radioactive.", "Its gap is called direct or indirect in the zone of the magnetic cell, which is twice as large as the crystal's primitive cell and folds its bands. r²SCAN puts the filled 5f levels of uranium too high and the empty ones too low, so the real gap may be much wider than r²SCAN's.", "With spin–orbit coupling a gap in r²SCAN+rVV10 is usually too narrow, so it needn't be nearer the real one than the gap without.", "r²SCAN+rVV10 can choose the wrong magnetic order, or give one to a crystal that really has none."], "caution": "Some of these results are doubtful; see the notes after them.", "values": {"formation_energy_eV_per_atom": -1.305, "energy_above_hull_meV_per_atom": 37, "band_gap_eV": 1.06, "gap_is_direct": false, "least_direct_gap_eV": 1.11, "density_g_per_cm3": 6.37, "volume_Å3_per_atom": 41.43, "magnetic_order": "antiferromagnetic", "kind_of_order_is_decided_in_this_method": true, "net_moment_μB_per_formula_unit": 0.0, "formation_energy_with_spin_orbit_eV_per_atom": -1.32, "band_gap_with_spin_orbit_eV": 0.95, "dimensions_of_bonding": 3, "is_polar": false, "nearest_neighbours_Å": {"U–Se": 2.73, "Fr–Se": 3.39}, "neighbours": {"Fr1 and Fr3": "4 Se at 3.39 to 3.88 Å [FrSe₄, with angles of 68 to 180°; more Se from 4.63 Å]", "Fr2": "7 Se at 3.47 to 4.21 Å and 2 Fr at 4.13 Å", "U": "6 Se (2 at 2.73, 2 at 2.75 and 2 at 3.04 Å) [USe₆ octahedron, uneven bonds, angles 86 to 94°]", "Se1": "2 U at 3.04 Å (180° apart) and 4 Fr (2 at 3.47 and 2 at 3.88 Å)", "Se2": "1 U at 2.75 Å and 7 Fr at 3.39 to 4.21 Å", "Se3": "1 U at 2.73 Å and 4 Fr (1 at 3.40, 2 at 3.55 and 1 at 3.78 Å)"}, "lowest_mixture_of_other_formulas": [{"formula": "Fr2USe3", "space_group": "Cmcm", "share_of_atoms": 0.545, "formation_energy_eV_per_atom": -1.477, "structure_is_by_analogy": true}, {"formula": "Fr2Se", "space_group": "Pnma", "share_of_atoms": 0.273, "formation_energy_eV_per_atom": -1.234, "structure_is_by_analogy": true}, {"formula": "Fr2Se2", "space_group": "Pbam", "share_of_atoms": 0.182, "formation_energy_eV_per_atom": -1.098, "structure_is_by_analogy": true}], "energy_above_that_mixture_meV_per_atom": 37}, "structure": {"cell": {"a": 17.427, "b": 6.079, "c": 9.674, "beta": 117.18}, "sites": [["Fr", "2a", 0, 0, 0], ["Fr", "4i", 0.2841, 0, 0.2289], ["Fr", "4i", 0.3611, 0, 0.7197], ["U", "2c", 0, 0, 0.5], ["Se", "2d", 0, 0.5, 0.5], ["Se", "4i", 0.1371, 0, 0.433], ["Se", "4i", 0.1205, 0, 0.8052]], "relaxed_in": "r²SCAN+rVV10", "before_relaxation": {"source": "a guess, made by putting other elements into another crystal's structure, with its cell estimated from like compounds, by learned potentials and a fit to DFT's volumes", "space_group": "C2/m", "cell": {"a": 16.561, "b": 6.615, "c": 9.783, "beta": 110.99}, "sites": [["Fr", "2a", 0, 0, 0], ["Fr", "4i", 0.298, 0, 0.1959], ["Fr", "4i", 0.3313, 0, 0.6754], ["U", "2c", 0, 0, 0.5], ["Se", "2d", 0, 0.5, 0.5], ["Se", "4i", 0.1275, 0, 0.3759], ["Se", "4i", 0.1303, 0, 0.781]]}}, "notes_on_the_results": {"notes": ["The crystal's relaxation moved far from the starting structure.", "Through its 6 Se, U shares corners with 2 U (U–Se–U 180°). That count leaves out Fr.", "The formation energy is relative to bcc Fr (a calculated form, as the solid has never been made), α-U and trigonal Se.", "Its band edges weren't searched for again with spin–orbit coupling, so its gap with that may be too wide."]}, "run_times": {"relaxation_and_ground_state": ["r²SCAN+rVV10 single point, 2 runs (11 atoms): 31 s (36 k-points, light settings) and 4.2 min (24 k-points, spin-polarised) on 4 vCPUs (Intel Xeon).", "r²SCAN+rVV10 single point, 17 runs (spin-polarised): from 39 s (11 atoms, 72 k-points, light settings) to 15 min (22 atoms, 48 k-points) on 16 vCPUs (Intel Xeon), summing to 35 min.", "r²SCAN+rVV10 relaxation, 5 runs (spin-polarised): from 2.4 min (11 atoms, 96 k-points, 2 steps) to 13 min (11 atoms, 36 k-points, 19 steps) on 16 vCPUs (Intel Xeon), summing to 32 min.", "r²SCAN+rVV10 relaxation, 2 runs (22 atoms, spin-polarised): 6.7 min (12 k-points, 3 steps) and 16 min (48 k-points, 2 steps) on 32 vCPUs (Intel Xeon).", "r²SCAN+rVV10 single point with band energies, 3 runs (22 atoms, spin-polarised): from 2.2 min (8 k-points, bands at 11 k-points) to 12 min (48 k-points, bands at 80 k-points) on 16 vCPUs (Intel Xeon), summing to 21 min.", "r²SCAN+rVV10+SOC single point with band energies (22 atoms, 8 k-points, bands at 11 k-points): 29 min on 16 vCPUs (Intel Xeon).", "Together these used 44 vCPU-hours."]}}